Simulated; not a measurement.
{"formula": "Li5ReO5", "space_group": "C2/m", "property": "effective masses", "method": {"name": "r²SCAN without spin–orbit coupling or phonons, as the bare bands' conductivity masses, averaged over each edge's carriers at 300 K", "program": "The DFT code and BoltzTraP2 26.3.1", "known_error": "We have no test on magnets or on bands as narrow as its holes', whose masses depend strongly on the functional, and whose real carriers often hop as small polarons."}, "notes": ["A carrier's mass is the harmonic mean over directions.", "The distance to the next band is the least at one k-point, among the states within 0.1 eV of the edge.", "The masses are averaged over magnetic domains.", "Spin–orbit coupling on its heavy atoms can change the masses markedly.", "The moments are held in their order, which a real crystal may have lost at 300 K. Another order, even of nearly the same energy, can halve or double a heavy mass.", "Values are capped at 50 mₑ. A heavier mass is only rough, and the interpolation's noise can make it far too light.", "The remaining notes are on the crystal's structure and ground state.", "The ground state's two gaps alone don't show whether spin–orbit coupling has inverted the bands.", "The magnetic orders were compared without spin–orbit coupling, which is strong on Re, and can change which is lowest.", "r²SCAN can choose the wrong magnetic order, or give one to a crystal that really has none."], "caution": "Some of these results are doubtful; see the notes after them.", "values": {"electron_mass_mₑ": 1.5, "electron_masses_by_direction_mₑ": {"at 8° from c": 0.79, "at 8° from the normal to the bc plane": 1.9, "along b": 4.0}, "electron_density_of_states_mass_mₑ": 1.7, "effective_density_of_conduction_states_at_300_K_per_cm3": 5.5e+19, "distance_to_the_next_conduction_band_of_its_spin_eV": 0.79, "hole_mass_mₑ": 3.9, "hole_masses_by_direction_mₑ": {"along b": 2.2, "at 26° from [101]": 3.1, "at 4° from [10−1]": "over 50"}, "hole_density_of_states_mass_mₑ": 10, "effective_density_of_valence_states_at_300_K_per_cm3": 8.4e+20, "distance_to_the_next_valence_band_of_its_spin_eV": 0.06}, "structure": {"cell": {"a": 9.588, "b": 3.944, "c": 5.729, "beta": 108.44}, "sites": [["Li", "2a", 0, 0, 0], ["Li", "4i", 0.2911, 0, 0.1578], ["Li", "4i", 0.3113, 0, 0.6377], ["Re", "2c", 0, 0, 0.5], ["O", "2d", 0, 0.5, 0.5], ["O", "4i", 0.1465, 0, 0.3268], ["O", "4i", 0.155, 0, 0.8182]], "relaxed_in": "r²SCAN", "starting_structure": "a calculated one from the Open Quantum Materials Database"}, "ground_state": {"method": "r²SCAN", "program": "dft", "energy_above_hull_meV_per_atom": 41, "magnetic_order": "antiferromagnetic"}, "notes_on_the_results": {"notes": ["Holes: 2.25 mₑ along b, 3.06 at 26° from [101] and 310 at 4° from [10−1], with a harmonic mean of 3.87. Their density-of-states mass, with all bands and valleys, is 10.4 mₑ. At the edge's own wavevector, the next band of its spin lies 0.17 eV lower. Among the states within 0.1 eV of the edge, that vertical distance falls to about 0.06 eV.", "The gap of these bands, 0.18 eV, is well under HSE06's, 1.42, but HSE06 can overstate the gaps of such compounds, so either may be the nearer.", "The real crystal may be a metal, without these band edges.", "The magnetic cell is twice as large as the crystal's primitive cell. That folds the bands, so the next band can be the same one, brought from another wavevector.", "The remaining notes are on the crystal's structure and ground state.", "Against the structure on which the magnetic orders were first compared, the lowest one's relaxation strains the crystal by up to 2.5% and shifts atoms by up to 0.09 Å.", "Without a U, the gap in r²SCAN of a compound with moments on an open d shell can be several times too narrow."]}, "run_times": {"this_property": ["r²SCAN single point with band energies, 5 runs (22 atoms, 200 k-points, spin-polarised): from 15 s (bands at 320 k-points) to 56 s (bands at 263 k-points) on 16 vCPUs, summing to 2.9 min.", "BoltzTraP2, band interpolation and Boltzmann transport (22 atoms, 6 bands, 665 irreducible k-points): 13 s on 4 vCPUs (AMD EPYC).", "Together these used 47 vCPU-minutes."]}}